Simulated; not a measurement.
{"formula": "WS1.485Te0.515", "space_group": "R3m", "property": "random alloy", "of": {"alloy": "W(S1-xTex)2", "x": 0.258}, "method": {"name": "r²SCAN+rVV10 on a special quasirandom cell of 99 atoms, at 0 K and without the entropy of mixing; the gap is HSE06's without spin–orbit coupling, self-consistent on one k-point, plus what a dense mesh adds in the end members, and with degenerate band edges averaged", "program": "The DFT code, and icet 4.0 for the arrangement", "known_error": "In our tests on 150 semiconductors to which it gave 1 to 4 eV, HSE06 missed the measured gap by 0.3 eV on average, and was up to about 1 eV too narrow in ionic ones; in 15 alloys, mostly of tetrahedral semiconductors, its bowing was 0.2 eV off on average."}, "notes": ["A point with no name holds a band edge of an end member, and in the alloy may lie on a valley's slope.", "The gap with spin–orbit coupling is HSE06's, less the 0.13 eV that the coupling takes from the end members' gaps in r²SCAN+rVV10, in proportion.", "The distances are means over each shared site's 3 nearest atoms.", "Te is spread evenly over 2 kinds of site, though real atoms may prefer one.", "The formation energy is relative to bcc W, orthorhombic S₈ and trigonal Te.", "Coordinates of k are in the reciprocal axes of the conventional cell."], "values": {"band_gap_eV": 1.6, "band_gap_with_spin_orbit_eV": 1.47, "gap_type": "indirect", "valence_top_at": "zone-boundary point k = (0, 0, 1.5)", "conduction_bottom_at": "near k = (0.17, 0.17, 0)", "least_direct_gap_eV": 2.0, "gaps_to_the_conduction_edge_at_other_points_eV": {"near k = (0.33, 0.33, 0.5)": 1.66, "near k = (0.33, 0.33, 0)": 1.7}, "bowing_at_this_x_eV": -0.2, "end_members_gaps_in_this_structure_eV": {"WS2": 1.6, "WTe2": 1.41}, "mixing_energy_meV_per_atom": 27.4, "interaction_parameter_eV_per_shared_site": 0.215, "formation_energy_eV_per_atom": -0.673, "density_g_per_cm3": 7.94, "volume_Å3_per_atom": 20.72, "volume_above_vegards_law_percent": 3.9, "mean_nearest_neighbour_distances_Å": {"W–S": 2.41, "W–Te": 2.71}}, "structure": {"cell": {"a": 3.252, "c": 20.366}, "sites": [["W", "3a", 0, 0, 0], [{"S": 0.742, "Te": 0.258}, "3a", 0, 0, 0.2537], [{"S": 0.742, "Te": 0.258}, "3a", 0, 0, 0.4137]], "relaxed_in": "r²SCAN+rVV10", "starting_structure": "one between the relaxed WS2 and WTe2, both begun in the structure of WS2, which is a measured one from the Crystallography Open Database"}, "ground_state": {"method": "r²SCAN+rVV10", "program": "dft", "energy_above_hull_meV_per_atom": 37}, "notes_on_the_results": {"notes": ["Among measured and predicted phases the hull is of WS2 (P6_3/mmc) and WTe2 (Pmn2_1), and lies 10 meV per atom below the end members in this structure, from which the mixing energy is taken.", "The structure is the supercell's average, in WS2's symmetry, and the atoms lie up to 0.39 Å from its sites. A learned potential took the relaxation's first steps, and DFT finished it."]}, "run_times": {"this_property": ["r²SCAN+rVV10 single point, 2 runs (3 atoms): 2 s (108 k-points) and 14 s (196 k-points, spin-polarised) on 4 vCPUs (AMD EPYC).", "r²SCAN+rVV10 relaxation, 2 runs (3 atoms): 5 s (722 k-points, 4 steps) and 8 s (196 k-points, 7 steps) on 4 vCPUs.", "r²SCAN+rVV10 single point with band energies, 2 runs (3 atoms, 196 k-points): 3 s (bands at 37 k-points) and 4 s (bands at 151 k-points) on 4 vCPUs (AMD EPYC).", "r²SCAN+rVV10+SOC single point with band energies, 2 runs (3 atoms, 108 k-points): 3 s (bands at 11 k-points) and 3 s (with a search for the band edges over many further k-points) on 4 vCPUs (AMD EPYC).", "The learned potential PET-MAD, first guess at the structure, which DFT may not use (3 atoms): 17 s on 4 vCPUs (AMD EPYC).", "r²SCAN+rVV10 single point, 3 runs (3 atoms): from 9 s (121 k-points, spin-polarised) to 15 s (264 k-points) on 4 vCPUs (Intel Xeon), summing to 34 s.", "r²SCAN+rVV10 relaxation, 2 runs (3 atoms): 17 s (578 k-points, 5 steps) and 19 s (121 k-points, 7 steps) on 4 vCPUs (Intel Xeon).", "r²SCAN+rVV10 relaxation (99 atoms, 2×2×2 k-mesh, 7 steps): 2.9 min on 16 vCPUs (Intel Xeon).", "r²SCAN+rVV10 single point with band energies, 4 runs (3 atoms): from 7 s (33 k-points, bands at 4 k-points) to 9 s (196 k-points, bands at 95 k-points) on 4 vCPUs (Intel Xeon), summing to 32 s.", "r²SCAN+rVV10 single point with band energies (99 atoms, 1 k-point, bands at 10 k-points): 2.3 min on 16 vCPUs (Intel Xeon).", "The learned potential PET-MAD, relaxations of the shaken end members, with the choice of their supercell (99 atoms): 44 s on 4 vCPUs (AMD EPYC).", "HSE06 single point with band energies, 4 runs (3 atoms, bands at 4 k-points): from 10 s (33 k-points) to 22 s (256 k-points) on 16 vCPUs (Intel Xeon), summing to 70 s.", "icet and the learned potential PET-MAD, search for a special quasirandom structure, and its relaxation to start DFT from (99 atoms): 2.0 min on 4 vCPUs (AMD EPYC).", "r²SCAN+rVV10+SOC single point with band energies, 2 runs (3 atoms, 33 k-points, bands at 4 k-points): 8 to 15 s each on 4 vCPUs (Intel Xeon).", "HSE06 single point with unfolded bands (99 atoms, 1 k-point, bands at 4 k-points): 41 min on 32 vCPUs (Intel Xeon).", "Together these used 24 vCPU-hours.", "Of these, the runs added for a random alloy's supercell (methods run: r²SCAN+rVV10, a learned potential, HSE06, r²SCAN+rVV10+SOC) used 24 vCPU-hours.", "A calculation may also rest on runs that weren't added for it.", "Its runs, timed or not, include those on its pure end members."]}}